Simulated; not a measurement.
{"formula": "LaScAg2Sn2", "space_group": "P3m1", "property": "Bader charges", "method": {"name": "r²SCAN, with Bader's analysis of the density", "program": "our DFT code", "known_error": "In our tests on over 100 crystals, our DFT code's and VASP's mean charges of an element differed by 0.01 e in the median, and by about 0.3 e at most, in perchlorates, where our DFT code's match a calculation with all the electrons."}, "notes": ["Sites are numbered by element in the order of the structure's list, and are given only where an element's atoms differ by 0.05 e or more.", "A Bader charge is not an oxidation state: in a salt it's usually smaller, and in an alloy it also counts how the atoms share the space.", "Our own script averages the atoms' charges, and gives any maximum of the density on a bond between two like atoms of a non-metal or metalloid to those atoms.", "Electrons between the atoms, as in an electride, count as an atom's unless the density has a maximum there.", "The values leave out spin–orbit coupling."], "structure": {"cell": {"a": 4.686, "c": 7.623}, "sites": [["La", "1a", 0, 0, 0], ["Sc", "1a", 0, 0, 0.4952], ["Ag", "1b", "1/3", "2/3", 0.3303], ["Ag", "1c", "2/3", "1/3", 0.7398], ["Sn", "1b", "1/3", "2/3", 0.706], ["Sn", "1c", "2/3", "1/3", 0.2406]], "relaxed_in": "r²SCAN", "starting_structure": "a calculated one from the Open Quantum Materials Database"}, "values": {"mean_charges_e": {"La": 1.47, "Sc": 1.55, "Ag": -0.75, "Sn": -0.76}, "charges_of_unlike_sites_e": {"Ag1": -0.84, "Ag2": -0.66, "Sn1": -0.7, "Sn2": -0.82}, "mean_basin_volumes_Å3": {"La": 24.3, "Sc": 13.0, "Ag": 24.1, "Sn": 29.8}}, "ground_state": {"method": "r²SCAN", "program": "our DFT code", "energy_above_hull_meV_per_atom": 6, "magnetic_order": "none"}, "run_times": {"this_property": ["Our DFT code, r²SCAN single point with Bader charges (6 atoms, 756 k-points): 30 s on 4 vCPUs (AMD EPYC)."]}}